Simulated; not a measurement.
{"formula": "CaFeTeO6", "space_group": "P-31c", "property": "magnetic ground state among collinear orders", "method": {"name": "r²SCAN+U (U = 2.5 eV on Fe)", "program": "dft", "known_error": "On oxides and halides with a U in our tests, it told rightly whether a magnet has a net moment or is an antiferromagnet in 158 of 184, missed measured ordered moments by 0.3 μB on average, and gave an order to 10 of 11 that really have none. Its competing phases and elements may have used any of our builds. Put on one zero, their energies agreed within 0.13 meV per atom in nine of ten, but about one magnetic run in fifty ended in another state."}, "notes": ["The moments are spins alone, and a site's is that within a sphere whose radius is about 0.4 of its atom's shortest bond.", "The values with spin–orbit coupling rest on a further run, with no atom moved and the spins started along c. All the others leave it out.", "In our tests on oxides, the gap in r²SCAN with a U missed measured ones by 0.5 eV on average, and was about as often too wide as too narrow."], "caution": "Some of these results are doubtful; see the notes after them.", "values": {"magnetic_order": "ferromagnetic", "kind_of_order_is_decided_in_this_method": false, "net_moment_μB_per_formula_unit": 4.0, "magnetisation_T": 0.41, "site_moments_μB": {"Fe": 3.4, "O": [0.1, 0.03, -0.02]}, "with_spin_orbit": {"sizes_of_spin_moments_μB": {"Fe": 3.39}, "net_spin_moment_μB_per_formula_unit": 4.0}, "without_it_on_the_same_k_points": {"sizes_of_spin_moments_μB": {"Fe": 3.4}, "net_spin_moment_μB_per_formula_unit": 4.0}, "list_of_orders_from_another_structure_or_filling": [{"order": "parallel spins", "energy_meV_per_magnetic_atom": 0}, {"order": "spins opposed in none of the Fe–Fe pairs at 5.05 Å and all at 5.81 Å", "energy_meV_per_magnetic_atom": 0.1}, {"order": "spins opposed in half of the Fe–Fe pairs at 5.05 Å and none at 5.81 Å", "energy_meV_per_magnetic_atom": 1.5}, {"order": "spins opposed in half of the Fe–Fe pairs at 5.05 Å and half at 5.81 Å", "energy_meV_per_magnetic_atom": 1.5}, {"order": "spins opposed in all of the Fe–Fe pairs at 5.05 Å and all at 5.81 Å", "energy_meV_per_magnetic_atom": 2.8}]}, "structure": {"cell": {"a": 5.108, "c": 10.097}, "sites": [["Ca", "2b", 0, 0, 0], ["Fe", "2c", "1/3", "2/3", 0.25], ["Te", "2d", "2/3", "1/3", 0.25], ["O", "12i", -0.0032, 0.3707, 0.1438]], "relaxed_in": "r²SCAN+U (U = 2.5 eV on Fe)", "starting_structure": "a calculated one from the Alexandria database"}, "ground_state": {"method": "r²SCAN+U", "program": "dft", "energy_above_hull_meV_per_atom": 34}, "notes_on_the_results": {"notes": ["By their coarse meshes of k-points, the list's energies can be several meV off.", "The runs in the list of orders had another structure, spin state or filling of the orbitals than the ground state, so their energies don't measure the coupling of its spins.", "The magnetic order is undecided, since the lowest states are too close to rank with confidence. One of them has opposed spins and no net moment, and the values are for another.", "This is the lowest state found from 15 collinear starts. The list's distances and energies, per Fe, are from rougher runs with fewer k-points, on one structure close to the final one. With the two compared states relaxed and with the full k-points, the best other state lies 0.1 meV per Fe higher. The gap depends on the order: in r²SCAN+U and on the same k-points, another state, with opposed spins and no net moment, has a gap that is 0.14 eV wider. In the rougher runs, an opposed order at +2.9 meV per Fe has a gap in r²SCAN+U that is 0.31 eV wider than parallel spins'. The list leaves out further states, from +2.9 up.", "Parallel spins gain 105 meV per Fe on leaving the crystal's symmetry, under which the electrons share a degenerate level's orbitals equally. That comes from filling some of those orbitals rather than others, together with the distortion, and mostly from the filling if the atoms hardly move.", "A distortion to a lower symmetry strains the crystal by up to 2.5% and shifts atoms by up to 0.07 Å, which is averaged out in the structure that is given. Before that averaging, Fe has 6 O (2 at 1.88, 2 at 1.90 and 2 at 2.06 Å).", "The electrons with a U may settle in several states, and this is the lowest that a search found in this cell."]}}